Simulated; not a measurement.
{"formula": "BaCe2CoS5", "space_group": "I4/mcm", "property": "refractive index and optical absorption", "method": {"name": "r²SCAN by independent particles, moved to HSE06's gap, without excitons, local fields, phonons or spin–orbit coupling", "program": "dft", "known_error": "We have no test on magnets, and in our tests on 54 other crystals with direct gaps over 1.2 eV, it missed the refractive index measured below the gap by 3% on average."}, "notes": ["Spin–orbit coupling, which is left out, splits a partly filled f shell, and may change the gap and this spectrum markedly.", "HSE06 can open a false gap in a magnetic chalcogenide, pnictide or intermetallic compound of V, Cr, Fe, Co or Ni that is really a metal, or make a real gap far too wide: in one of our tests three times the measured one.", "The onsets share the error of HSE06's gap. In our tests on 44 magnetic insulators of 3d metals, HSE06 missed the measured gap, mostly an edge of absorption, by 0.7 eV on average, and was usually too wide.", "The remaining notes are on the crystal's structure and ground state.", "r²SCAN leaves the 4f electron of trivalent Ce at the Fermi level, which can make an insulator a metal. A partly filled 4f shell has several states in r²SCAN, and a calculation can end in one that is up to 0.1 eV per atom above the lowest.", "Beside the open 4f shell of trivalent Ce, Eu or Yb, the gap in r²SCAN usually opens at the 4f levels, and was 4 to 8 times too narrow in our tests on five oxides.", "r²SCAN can choose the wrong magnetic order, or give one to a crystal that really has none."], "caution": "Some of these results are doubtful; see the notes after them.", "structure": {"cell": {"a": 7.897, "c": 13.536}, "sites": [["Ba", "4a", 0, 0, 0.25], ["Ce", "8h", 0.163, 0.663, 0], ["Co", "4b", 0, 0.5, 0.25], ["S", "4c", 0, 0, 0], ["S", "16l", 0.147, 0.647, 0.3639]], "relaxed_in": "r²SCAN", "starting_structure": "a measured one from the Crystallography Open Database"}, "values": {"refractive_index_at_long_wavelengths": 2.48, "electronic_permittivity": 6.15, "refractive_index_at_589_nm": 2.76, "refractive_index_at_589_nm_by_polarisation": {"across c": 2.67, "along c": 2.93}, "birefringence_at_long_wavelengths": 0.087, "birefringence_at_589_nm": 0.326, "abbe_number": null, "onset_of_direct_absorption_at_1_per_μm_eV": 2.32, "onset_above_band_gap_eV": 0.02, "onset_of_direct_absorption_at_10_per_μm_eV": 2.36, "direct_absorption_at_589_nm_per_μm": 0, "efficiency_of_an_ideal_solar_cell_0.5_μm_thick_by_direct_absorption_percent": 15.8}, "ground_state": {"method": "r²SCAN", "program": "dft", "energy_above_hull_meV_per_atom": 0, "magnetic_order": "antiferromagnetic", "kind_of_order_is_decided_in_this_method": false}, "notes_on_the_results": {"notes": ["Every transition is moved up by 2.04 eV, which makes the least direct gap 2.32 eV, as in HSE06. That is also its band gap, to within 0.02 eV.", "The transition across r²SCAN's least direct gap is weak: its Kane energy 2|p|²/m is 0.04 eV, as a mean over polarisations (0.01 across c and 0.09 along c). The first transition at that point whose mean Kane energy is 1 eV or more lies 2.56 eV higher. But absorption is strong just above that gap, so the transition across the least direct gap doesn't describe the edge.", "The polarisations' onsets lie close together: their spread, from where one reaches 1 per μm to where all do, is 0.06 eV.", "Up to 9 eV, the mean ε₂, smoothed, has peaks of 3.4 at 2.5 eV, 5.1 at 4.9 eV, 5.3 at 5.8 eV and 8.8 at 7.9 eV.", "The mean index doesn't rise from 656 nm to 486, where it is 2.66 and 2.23, so it has no Abbe number.", "Sunlight (AM1.5G) offers 8.8 mA/cm² above the band gap of 2.31 eV, of which a film 500 nm thick on a mirror, with no reflection at its front, absorbs 8.6. With only the radiative loss of a perfect absorber with that gap, a film's efficiency would be 15.8%. That is as uncertain as the absorption near the edge.", "The shift exceeds the gap that it corrects, so the strength of the absorption near the edge is uncertain. Where that absorption is strong, the index is uncertain too, even at long wavelengths. In a magnet one shift for all transitions is crude, and those within an ion's own shell, which colour many such crystals, are missing. Its magnetic order, with its orbitals, has less symmetry than the given structure, and so adds to any difference between polarisations. Domains, or warmth, would average that part out. r²SCAN misplaces the f levels of Ce, so the transitions from or to them are unreliable.", "The order of its spins splits polarisations that the given structure makes alike, so the spread of the onsets is unsure, and the birefringence may owe something to that order.", "The remaining notes are on the crystal's structure and ground state.", "The magnetic order is undecided, since the lowest states are too close to rank with confidence.", "In its magnetic order, a distortion shifts atoms by up to 0.02 Å, which is averaged out in the structure that is given."]}, "run_times": {"this_property": ["HSE06 single point with band energies, with its SCF unconverged (36 atoms, 8 k-points, bands at 4 k-points, spin-polarised): 3.6 min on 32 vCPUs (AMD EPYC).", "HSE06 single point with band energies (36 atoms, 8 k-points, bands at 4 k-points, spin-polarised): 1.9 h on 32 vCPUs (AMD EPYC).", "r²SCAN single point with independent-particle optics, 2 runs (36 atoms, 128 k-points, spin-polarised): 21 min (1 k-point for the optics, 180 empty bands) and 3.6 h (291 empty bands) on 32 vCPUs.", "Together these used 190 vCPU-hours."]}}